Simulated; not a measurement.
{"material": "amorphous SiO₂/largely crystalline HfO₂ with an oxide layer of 75% Y and 25% Gd", "family": "dipole layers between amorphous silica and largely crystalline hafnia", "design": {"dopant": "Y", "codopant": "Gd", "share": 25}, "added_cations_1e14_per_cm2": {"Gd": 1.81, "Y": 5.44}, "method": "Learned potentials made this structure. NEP89 quenched the two films, and PET-MAD relaxed them, and then, with every mass set to 25 u, melted the middle of the stack at 5000 K, held it at 3200 K for 4.5 ps, cooled it to 1400 K in 9 ps and then to 100 K, and relaxed it. r²SCAN in VASP at 420 eV (PAW, Γ point, dipole correction) then relaxed it for up to 12 steps, towards 0.12 eV/Å. Atoms tagged 0 stayed where the potentials put them, and those tagged 2 moved as one body. A threshold shift is the vacuum step of a blank, which is the same stack with a layer of HfO₂, less this stack's. The learned potential is poor for open 4f shells, so it melted Y in place of Gd, and only the DFT relaxation tells the two apart. There Gd is trivalent, with its 4f electrons held in the core, so their levels are left out of the gap. Our DFT code has no PAW file of Eu, Gd or Yb with 4f in the core, so VASP calculated these cells. The undoped ones are our DFT code's.", "check_against_measurements": "This method missed its check: for six elements, differences between mean shifts were 0.32 V off, where 0.25 was allowed and predicting no change gives 0.44. That supports a large change's direction, and not its size. The other quantities are unchecked. Measured with Gd alone, in other stacks: about −0.35 V from a cap of unknown dose, though +0.11 V without the gate's silicon overlayer (Caraveo-Frescas et al., Applied Physics Letters, 2012). Measured with Y alone, in other stacks: −0.14 V for 0.1 nm of its oxide, and −0.22 V for 0.7 nm (Zheng et al., IEEE Transactions on Electron Devices, 2022).", "limits": "There is no silicon channel, gate metal or fixed charge, and the layer was put at the interface by hand. The potentials have no explicit long-range electrostatics. PET-MAD's energies favour large dipoles more than r²SCAN's do, so it probably exaggerates differences between layers. The slab's free faces can set its gap. The melt's height is fixed by an assumed volume for each oxide, which the added thickness mostly repeats.", "note": "This is one small glass. Its step scatters from glass to glass by 0.6 to 1.2 V, depending on the layer, so only the mean of many is a prediction. A state's shares are of its weight inside VASP's PAW spheres, and another division would give other shares.", "zero_of_the_shifts": "The blank only adds HfO₂ to HfO₂, which should shift nothing, yet its vacuum step lies 0.26 ± 0.05 V from that of the stack with no layer, for an unknown cause. So the zero of these shifts is unsure by about that much, and those from the blank were mostly more negative than the measured ones.", "threshold_shift_of_all_cells_V": {"mean": -0.417, "standard_error": 0.066, "cells": 128, "mean_from_the_stack_with_no_layer": -0.152}, "r2SCAN": {"vacuum_step_hafnia_less_silica_eV": -1.541, "slab_gap_eV": 3.998, "highest_filled_state_shares": {"O": 0.88, "Si": 0.0, "Hf": 0.03, "Gd": 0.05, "Y": 0.03}, "lowest_empty_state_shares": {"O": 0.17, "Si": 0.0, "Hf": 0.81, "Gd": 0.0, "Y": 0.02}, "threshold_shift_V": 0.189, "largest_force_left_eV_per_angstrom": 0.111, "dopants": {"Gd": {"effective_coordination_number": 5.09, "oxygen_bond_angstrom": 2.26, "share_of_its_oxygens_on_Si": 0.27, "share_of_its_oxygens_on_Hf": 0.64}, "Y": {"effective_coordination_number": 5.35, "oxygen_bond_angstrom": 2.281, "share_of_its_oxygens_on_Si": 0.39, "share_of_its_oxygens_on_Hf": 0.57}}, "Si_O_Si_bridges": 44, "oxygens_on_one_Si": 9, "O_O_bonds": 0}, "structure_from_the_learned_potentials": {"cell_angstrom": [10.5, 10.5, 29.0], "elements": "O O O O Si O O Si O Si O Si O O O O O Si Si O O Si Si Si O Si O O O Si O O O Si Si O O O Si O Si O O Si O Si O O Si O O O O O Si O O O O O O Si O Si Si O O O Si O O Si O O Hf O O O O O Hf O Hf Hf O O O Hf Hf O Hf Hf O O Hf Hf O O O O O O O O O Hf O O Hf Hf O O O O O O O Hf O O O Hf Hf Hf O Hf Hf O O O Hf O O O Hf O O O Hf O Hf O Hf O Gd Y O O O O O Y O O O O Y Y Gd O O Y O Y", "tags": "11101010110011101010101001111111010100000111000000000001100111001111000111221212221211212222211111112212122121221211212111211122221221122111212211111111111111111111", "positions_angstrom": [[4.031, 5.025, 11.757], [7.692, 8.287, 9.685], [9.854, 2.617, 11.99], [5.884, 2.443, 5.514], [0.852, 2.846, 11.43], [0.564, 1.267, 5.429], [7.434, 2.302, 12.598], [8.22, 1.629, 8.314], [8.726, 5.996, 9.37], [4.515, 4.901, 10.219], [4.979, 0.571, 7.28], [3.121, 4.092, 7.697], [5.305, 8.266, 11.019], [0.982, 9.042, 10.022], [1.753, 7.207, 11.86], [8.508, 2.124, 5.275], [7.324, 9.279, 12.234], [9.2, 8.319, 5.892], [1.664, 7.961, 8.998], [8.0, 7.351, 5.286], [5.554, 0.746, 9.973], [5.835, 0.018, 8.533], [6.933, 8.179, 11.136], [1.862, 1.843, 8.792], [3.276, 1.653, 5.646], [4.652, 7.65, 9.112], [8.304, 1.971, 9.915], [3.286, 4.804, 9.143], [9.92, 6.269, 11.632], [0.915, 6.037, 11.008], [8.064, 4.288, 11.146], [1.04, 6.503, 9.453], [7.012, 6.582, 7.563], [8.516, 5.788, 10.958], [3.934, 6.487, 6.184], [3.162, 8.033, 9.636], [9.583, 1.3, 7.511], [5.411, 6.386, 5.49], [4.66, 1.943, 6.464], [0.157, 7.94, 5.242], [6.974, 6.236, 5.961], [2.803, 9.653, 12.133], [3.244, 1.811, 9.652], [8.38, 2.732, 11.353], [1.915, 0.639, 7.7], [9.534, 1.0, 5.908], [1.792, 3.168, 7.829], [2.84, 7.321, 5.325], [8.152, 7.243, 8.523], [7.395, 0.229, 8.126], [2.162, 9.77, 5.439], [4.149, 7.168, 7.626], [7.429, 4.682, 5.643], [3.195, 5.057, 6.409], [1.643, 8.293, 5.822], [4.49, 1.766, 12.046], [5.316, 6.221, 9.694], [9.048, 9.944, 5.64], [7.467, 2.858, 7.556], [7.452, 6.737, 11.732], [5.306, 3.46, 10.148], [7.315, 2.561, 14.22], [4.41, 3.12, 7.553], [1.981, 0.748, 6.054], [4.622, 2.021, 10.461], [0.798, 2.031, 9.999], [5.481, 8.968, 8.613], [1.758, 2.274, 12.632], [7.337, 3.072, 5.948], [9.196, 7.953, 7.494], [1.437, 8.235, 7.419], [1.477, 8.93, 11.591], [5.668, 3.543, 17.671], [0.304, 8.496, 19.966], [2.177, 0.518, 23.33], [0.425, 6.917, 23.754], [5.724, 2.832, 14.5], [2.181, 9.765, 21.746], [8.779, 10.492, 17.908], [5.678, 9.772, 21.742], [9.176, 0.52, 23.328], [5.678, 7.246, 21.943], [9.27, 9.788, 19.675], [5.677, 0.522, 23.326], [7.606, 5.61, 19.532], [0.334, 0.543, 19.59], [5.677, 1.996, 21.936], [8.922, 10.439, 15.924], [7.428, 8.359, 22.226], [7.428, 4.477, 23.699], [5.677, 5.772, 23.331], [0.429, 3.105, 22.228], [3.929, 4.476, 23.702], [2.537, 6.085, 18.529], [9.071, 5.529, 16.206], [9.163, 4.356, 19.618], [10.347, 9.436, 14.987], [3.711, 8.676, 20.03], [2.084, 3.577, 17.676], [0.453, 3.204, 20.032], [0.427, 4.475, 23.699], [9.178, 7.24, 21.933], [2.028, 8.616, 18.015], [7.43, 6.919, 23.753], [5.707, 8.444, 17.616], [7.428, 3.109, 22.225], [2.177, 7.238, 21.94], [7.661, 8.529, 19.982], [3.926, 8.357, 22.23], [0.617, 7.12, 18.331], [7.428, 9.727, 23.701], [0.426, 9.724, 23.696], [7.48, 3.178, 20.096], [2.178, 1.988, 21.938], [0.058, 1.316, 15.914], [0.606, 5.971, 16.615], [3.925, 6.918, 23.758], [5.84, 4.323, 19.525], [9.179, 1.991, 21.938], [5.446, 5.891, 14.408], [3.929, 3.606, 20.013], [2.079, 4.418, 19.592], [3.927, 3.108, 22.228], [5.936, 4.52, 15.758], [5.288, 6.244, 19.005], [2.104, 9.953, 19.561], [2.177, 5.768, 23.331], [5.677, 4.524, 21.744], [3.927, 1.668, 23.754], [3.929, 9.726, 23.703], [3.964, 7.627, 18.32], [7.426, 1.669, 23.751], [9.175, 9.768, 21.743], [0.267, 9.441, 12.499], [7.155, 7.265, 18.516], [9.178, 4.518, 21.742], [0.427, 1.666, 23.757], [7.081, 6.038, 16.662], [2.526, 5.406, 16.173], [9.226, 6.379, 14.547], [9.177, 5.771, 23.325], [0.296, 5.692, 19.665], [0.428, 8.354, 22.225], [2.18, 4.517, 21.747], [5.901, 7.838, 15.451], [1.248, 0.516, 14.176], [7.753, 8.929, 15.2], [3.928, 3.997, 15.809], [7.824, 1.246, 14.944], [7.863, 3.917, 15.05], [9.13, 7.196, 17.762], [3.778, 6.746, 13.103], [9.433, 3.884, 17.692], [1.184, 4.445, 11.178], [2.465, 5.36, 14.209], [3.769, 6.931, 16.35], [3.796, 2.166, 17.016], [3.583, 3.197, 13.607], [9.134, 8.258, 13.543], [4.672, 8.628, 13.92], [3.032, 1.497, 15.049], [0.406, 2.042, 17.898], [2.693, 0.918, 18.4], [4.98, 10.041, 12.366]]}, "structure_after_r2SCAN": {"cell_angstrom": [10.5, 10.5, 29.0], "elements": "O O O O Si O O Si O Si O Si O O O O O Si Si O O Si Si Si O Si O O O Si O O O Si Si O O O Si O Si O O Si O Si O O Si O O O O O Si O O O O O O Si O Si Si O O O Si O O Si O O Hf O O O O O Hf O Hf Hf O O O Hf Hf O Hf Hf O O Hf Hf O O O O O O O O O Hf O O Hf Hf O O O O O O O Hf O O O Hf Hf Hf O Hf Hf O O O Hf O O O Hf O O O Hf O Hf O Hf O Gd Y O O O O O Y O O O O Y Y Gd O O Y O Y", "tags": "11101010110011101010101001111111010100000111000000000001100111001111000111221212221211212222211111112212122121221211212111211122221221122111212211111111111111111111", "positions_angstrom": [[3.984, 5.004, 11.727], [7.698, 8.301, 9.672], [9.788, 2.74, 11.94], [5.884, 2.443, 5.514], [0.8, 2.837, 11.394], [0.564, 1.267, 5.429], [7.372, 2.203, 12.508], [8.22, 1.629, 8.314], [8.697, 5.986, 9.375], [4.512, 4.892, 10.205], [4.979, 0.571, 7.28], [3.121, 4.092, 7.697], [5.27, 8.27, 10.904], [0.968, 9.031, 9.974], [1.671, 7.188, 11.844], [8.508, 2.124, 5.275], [7.211, 9.294, 12.212], [9.2, 8.319, 5.892], [1.659, 7.932, 8.979], [8.0, 7.351, 5.286], [5.545, 0.735, 9.969], [5.835, 0.018, 8.533], [6.89, 8.205, 11.087], [1.862, 1.843, 8.792], [3.276, 1.653, 5.646], [4.661, 7.654, 9.127], [8.289, 1.988, 9.895], [3.283, 4.808, 9.136], [9.88, 6.173, 11.618], [0.874, 5.991, 10.971], [7.896, 4.298, 11.153], [1.002, 6.484, 9.428], [7.012, 6.582, 7.563], [8.448, 5.762, 10.953], [3.934, 6.487, 6.184], [3.145, 7.987, 9.635], [9.583, 1.3, 7.511], [5.411, 6.386, 5.49], [4.66, 1.943, 6.464], [0.157, 7.94, 5.242], [6.974, 6.236, 5.961], [2.695, 9.65, 12.152], [3.23, 1.808, 9.657], [8.308, 2.753, 11.316], [1.915, 0.639, 7.7], [9.534, 1.0, 5.908], [1.792, 3.168, 7.829], [2.84, 7.321, 5.325], [8.152, 7.243, 8.523], [7.395, 0.229, 8.126], [2.162, 9.77, 5.439], [4.149, 7.168, 7.626], [7.429, 4.682, 5.643], [3.195, 5.057, 6.409], [1.643, 8.293, 5.822], [4.446, 1.708, 12.019], [5.331, 6.199, 9.684], [9.048, 9.944, 5.64], [7.467, 2.858, 7.556], [7.443, 6.786, 11.722], [5.295, 3.443, 10.147], [7.244, 2.39, 14.126], [4.41, 3.12, 7.553], [1.981, 0.748, 6.054], [4.615, 2.005, 10.448], [0.766, 2.012, 9.974], [5.477, 8.967, 8.572], [1.672, 2.191, 12.58], [7.337, 3.072, 5.948], [9.196, 7.953, 7.494], [1.437, 8.235, 7.419], [1.408, 8.906, 11.545], [5.586, 3.306, 17.505], [0.184, 8.26, 19.746], [2.041, 0.287, 23.076], [0.288, 6.686, 23.501], [5.654, 2.624, 14.441], [2.044, 9.534, 21.492], [8.785, 10.451, 17.738], [5.542, 9.541, 21.489], [9.04, 0.288, 23.074], [5.541, 7.014, 21.69], [9.158, 9.554, 19.451], [5.541, 0.291, 23.073], [7.467, 5.386, 19.343], [0.231, 0.29, 19.472], [5.541, 1.764, 21.683], [8.921, 10.292, 15.77], [7.292, 8.128, 21.972], [7.292, 4.246, 23.446], [5.541, 5.54, 23.077], [0.293, 2.873, 21.974], [3.792, 4.245, 23.449], [2.402, 5.862, 18.308], [8.95, 5.31, 16.017], [9.019, 4.129, 19.387], [10.356, 9.234, 14.918], [3.576, 8.432, 19.785], [1.926, 3.372, 17.48], [0.309, 2.983, 19.809], [0.291, 4.243, 23.446], [9.042, 7.009, 21.68], [1.882, 8.383, 17.793], [7.294, 6.688, 23.499], [5.584, 8.192, 17.421], [7.292, 2.878, 21.972], [2.041, 7.006, 21.686], [7.534, 8.326, 19.754], [3.79, 8.126, 21.976], [0.468, 6.903, 18.118], [7.292, 9.496, 23.447], [0.29, 9.493, 23.443], [7.346, 2.956, 19.865], [2.041, 1.756, 21.685], [-0.004, 1.179, 15.714], [0.453, 5.755, 16.419], [3.789, 6.686, 23.504], [5.706, 4.114, 19.328], [9.042, 1.76, 21.685], [5.333, 5.667, 14.299], [3.785, 3.384, 19.766], [1.926, 4.203, 19.368], [3.791, 2.877, 21.974], [5.835, 4.31, 15.649], [5.14, 6.005, 18.757], [1.969, 9.701, 19.338], [2.041, 5.537, 23.078], [5.541, 4.292, 21.491], [3.791, 1.436, 23.5], [3.793, 9.495, 23.45], [3.824, 7.392, 18.068], [7.29, 1.438, 23.498], [9.039, 9.537, 21.489], [0.168, 9.43, 12.403], [7.021, 7.026, 18.333], [9.042, 4.286, 21.488], [0.291, 1.435, 23.504], [6.982, 5.815, 16.523], [2.369, 5.164, 16.056], [9.032, 6.218, 14.392], [9.041, 5.539, 23.072], [0.157, 5.456, 19.418], [0.292, 8.123, 21.972], [2.043, 4.285, 21.493], [5.91, 7.649, 15.261], [1.229, 0.352, 14.037], [7.73, 8.81, 15.089], [3.838, 3.835, 15.72], [7.787, 1.072, 14.808], [7.782, 3.752, 14.932], [8.997, 7.039, 17.583], [3.604, 6.593, 13.165], [9.31, 3.674, 17.486], [1.208, 4.416, 11.138], [2.294, 5.089, 14.102], [3.567, 6.741, 16.11], [3.695, 1.976, 16.893], [3.499, 3.078, 13.532], [9.084, 8.142, 13.412], [4.586, 8.479, 13.808], [3.011, 1.32, 14.922], [0.281, 1.775, 17.75], [2.506, 0.687, 18.182], [4.892, 9.984, 12.338]]}, "run_times": ["melt and quench of 2 cells with the learned potential PET-MAD, 64 runs (164 atoms): 2,762 to 4,802 s each on 4 vCPUs (AMD EPYC, Intel Xeon).", "r²SCAN relaxation in VASP, 128 runs (164 atoms): 996 to 7,577 s each on 16 vCPUs (AMD EPYC, Intel Xeon).", "HSE06 single point in VASP, 4 runs (164 atoms): 1,537 to 2,194 s each on 16 vCPUs (AMD EPYC, Intel Xeon)."]}